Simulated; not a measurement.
{"formula": "CdGa2Te4", "space_group": "I-4", "property": "band gap", "method": {"name": "HSE06, without phonons or spin–orbit coupling, but for the values that name the coupling", "program": "dft", "known_error": "In our tests on 150 semiconductors to which it gave 1 to 4 eV, HSE06 missed the measured gap by 0.3 eV on average, and was up to about 1 eV too narrow in ionic ones."}, "notes": ["The change that spin–orbit coupling makes to the gap is from HSE06 made self-consistent with it.", "In our tests on 16 gaps under 4 eV, HSE06 with the coupling was 0.2 eV narrower than measured on average, and it can be 1 eV narrower in an ionic crystal.", "Coordinates of k are in the reciprocal axes of the conventional cell."], "structure": {"cell": {"a": 6.166, "c": 11.767}, "sites": [["Cd", "2a", 0, 0, 0], ["Ga", "2b", 0, 0, 0.5], ["Ga", "2c", 0, 0.5, 0.25], ["Te", "8g", 0.2238, 0.2481, 0.6386]], "relaxed_in": "r²SCAN+rVV10", "starting_structure": "a measured one from the Crystallography Open Database"}, "values": {"band_gap_eV": 2.02, "gap_type": "direct", "valence_top_at": "Γ", "conduction_bottom_at": "Γ", "least_direct_gap_eV": 2.02, "band_gap_with_spin_orbit_eV": 1.71, "least_direct_gap_with_spin_orbit_eV": 1.71}, "ground_state": {"method": "r²SCAN+rVV10", "program": "dft", "energy_above_hull_meV_per_atom": 0, "band_gap_eV": 1.6, "band_gap_with_spin_orbit_eV": 1.33, "magnetic_order": "none"}, "notes_on_the_results": {"notes": ["The conduction bands are as low at the zone-boundary point k = (0, 0, 1), to within 0.01 eV."]}, "run_times": {"this_property": ["HSE06 single point with band energies (7 atoms, 4×4×4 k-mesh, bands at 1 k-point): 20 s on 16 vCPUs (AMD EPYC 9R45).", "HSE06 single point (7 atoms, 16 k-points): 9 s on 16 vCPUs (AMD EPYC).", "HSE06+SOC single point (7 atoms, 16 k-points): 34 s on 16 vCPUs (AMD EPYC).", "Together these used 17 vCPU-minutes."]}}